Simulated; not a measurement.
{"formula": "Mg4Pd3As", "space_group": "R-3m", "property": "orbital make-up of the electronic states", "method": {"name": "r²SCAN, with Löwdin's projections of the states", "program": "our DFT code", "known_error": "In our tests on 61 crystals, our DFT code and VASP agreed within 0.05 eV on a centre and 1 point on a share nine times in ten, but another choice of orbitals often changes a share by 10 to 60% of itself, and typically moves a centre by 0.1 eV, or by 0.3 for an early metal's d and 0.7 for a metal's p."}, "notes": ["Our DFT code projects the states on free atoms' orbitals, made orthogonal by Löwdin's method, and our own script averages over energy, so counts and shares are approximate.", "A shell's centre is the mean energy of the middle 80% of its filled states, over all its element's atoms, and its marks are the means around their 10% and 90% points. Its count includes its share of the bonds, so a formally empty shell has one too.", "Energies are from the Fermi level, and states are counted down to −12 eV, or −17 for As 4s and As 4p. A shell may have gaps between its marks, so its centre is a mean and needn't be a level. Weight in a distant band can pull a mark far out, and the centre too.", "Densities of states are of both spins, and are converged to about 5%, except beside narrow peaks and in dips. Those at the Fermi level are averaged over about 0.1 eV, so beside a steep edge they take in its tail."], "caution": "Some of these results are doubtful; see the notes after them.", "values": {"filled_shells": {"Pd 4d": {"electrons_per_atom": 9.7, "centre_eV": -3.15, "lower_mark_eV": -4.4, "upper_mark_eV": -2.0}, "As 4s": {"electrons_per_atom": 1.9, "centre_eV": -11.35, "lower_mark_eV": -12.2, "upper_mark_eV": -4.7}, "As 4p": {"electrons_per_atom": 4.5, "centre_eV": -3.75, "lower_mark_eV": -6.0, "upper_mark_eV": -1.1}}, "states_at_the_fermi_level_per_eV_per_atom": 0.33, "mean_states_per_eV_per_atom_in_ranges_from_the_fermi_level": {"−1.5 to 0 eV": 0.32, "−0.3 to 0 eV": 0.31, "0 to 0.3 eV": 0.29, "0 to 1.5 eV": 0.29}, "shares_at_the_fermi_level_percent": {"Pd 4d": 21, "As 4p": 16, "As 4s": 1, "the rest": 62}, "states_at_the_fermi_level_per_eV_per_atom_of_its_element": {"Pd 4d": 0.18, "As 4s": 0.036, "As 4p": 0.41}}, "structure": {"cell": {"a": 4.476, "c": 22.887}, "sites": [["Mg", "6c", 0, 0, 0.1199], ["Mg", "6c", 0, 0, 0.3727], ["Pd", "3a", 0, 0, 0], ["Pd", "6c", 0, 0, 0.2552], ["As", "3b", 0, 0, 0.5]], "relaxed_in": "r²SCAN", "starting_structure": "a calculated one from the Alexandria database"}, "ground_state": {"method": "r²SCAN", "program": "our DFT code", "energy_above_hull_meV_per_atom": 112, "magnetic_order": "none"}, "notes_on_the_results": {"notes": ["Within 1.5 eV of the Fermi level the density of states, per eV and atom and averaged over about 0.1 eV, is highest (0.52) at −1.30 eV. Within 1.5 eV of the Fermi level it is lowest (0.19) at −0.55 eV.", "The rest of the states lies in shells that aren't named, such as most elements' outer s, or in no orbital, as between the atoms. At the Fermi level it is so large that the named shells are a poor description. Most metals' empty p shells aren't projected on, so their neighbours' counts and shares take in part of that weight."]}, "run_times": {"this_property": ["Our DFT code, r²SCAN single point with density of states (8 atoms, 9×9×9 k-mesh, 17×17×17 k-mesh for the density of states): 43 s on 16 vCPUs (Intel Xeon)."]}}